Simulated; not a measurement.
{"material": "amorphous Zr₀.₈Ta₀.₂O₂.₁ on GaN", "family": "amorphous insulators on GaN and silicon carbide", "design": {"channel": "GaN", "host": "Zr", "guest": "Ta", "share": 0.2, "nitrogen": 0}, "what": "one cell of amorphous Zr₀.₈Ta₀.₂O₂.₁", "formula": "Ta6Zr24O63", "method": "Quenched from the melt with the learned potential PET-MAD, which also gave the vibrations, and relaxed with its cell in r²SCAN (our DFT code). The gap with vibrations is from one snapshot, so its difference from the gap at rest is noisy. A gap is at Γ. It passes over one filled level for every 20 anions, and up to as many empty ones that are spread over fewer than ten atoms. The optical permittivity is from r²SCAN in VASP.", "check_against_measurements": {"summary": "Barriers for holes were compared with 18 photoemission values from three groups, mostly of simple oxides on GaN. A change of insulator within one group's values was 0.63 eV off, against 1.03 eV for predicting no change, but among the metal oxides alone it was hardly better than predicting no change. Barriers for electrons failed the same check (1.6 eV off, no better than no change), and oxynitrides, the interface's own dipole and the other properties are unchecked.", "properties": {"barrier for holes": {"bar": "missed, with an error in a change of 0.63 eV, where 0.5 was allowed and predicting no change gives 1.03", "least_change_taken_as_resolved": "0.65 eV"}}, "failed": {"barrier for electrons": "an error in a change of 1.63 eV, against a bar of 0.50 and 1.60 for predicting no change"}}, "known_limit": "Against 12 measured cases on GaN and SiC, ten of this method's conduction edges were within about 0.8 eV, as often high as low. MgO's was about 3 eV too low, and that of an oxide of Al and Ti 1.5 eV too high. So a change in the barrier for electrons between insulators was no better than predicting none.", "caveats": ["By our own rule, a cell is partly crystallised if its cations' strongest Bragg peak is over half a perfect crystal's. Glassy ones have 0.15 to 0.4 of it, and some lie between.", "The hybrid's gaps of these glasses can miss those of real films by about 2 eV either way. Silica's is 9.9 eV against a measured 8.9 (Afanas'ev and Stesmans, 2000), and MgO's barriers on GaN are 2.3 eV for holes and 0.1 for electrons, against a measured 1.2 and 2.8 (Supardan and colleagues, 2019)."], "quench_ps": 14.1, "partly_crystallised": false, "density_g_cm3": 5.751, "optical_permittivity_zz": 4.386, "gap_ev": {"r2scan": 4.209, "hse06": 5.303, "dielectric_dependent_pbe0": 5.862, "dielectric_dependent_pbe0_with_vibrations": 5.489}, "cations": {"Ta": {"anions_around": 5.833, "median_bond_angstrom": 1.966}, "Zr": {"anions_around": 6.333, "median_bond_angstrom": 2.131}}, "largest_force_left_ev_angstrom": 0.041, "structure_from_learned_potential": {"lattice_angstrom": [[10.746, 0.0, 0.0], [0.0, 10.746, 0.0], [0.0, 0.0, 10.746]], "sites_fractional": [["Zr", 0.4338, 0.4652, 0.7127], ["O", 0.323, 0.3854, 0.5474], ["Zr", 0.6592, 0.1305, 0.1235], ["Zr", 0.5996, 0.8295, 0.21], ["O", 0.2483, 0.1692, 0.9043], ["Ta", 0.8776, 0.7585, 0.7788], ["Zr", 0.3847, 0.827, 0.504], ["Zr", 0.7387, 0.4683, 0.7137], ["O", 0.8808, 0.4824, 0.3047], ["Ta", 0.1907, 0.2585, 0.5383], ["O", 0.1049, 0.3976, 0.4483], ["O", 0.8025, 0.35, 0.8968], ["Zr", 0.6024, 0.6367, 0.9578], ["O", 0.3649, 0.9614, 0.9036], ["O", 0.2168, 0.7855, 0.9721], ["O", 0.584, 0.4753, 0.5997], ["O", 0.6112, 0.2711, 0.2336], ["Zr", 0.3244, 0.7956, 0.8039], ["O", 0.1058, 0.4651, 0.9491], ["O", 0.5789, 0.5085, 0.0989], ["Zr", 0.2056, 0.3064, 0.0321], ["O", 0.2321, 0.8154, 0.6252], ["Ta", 0.355, 0.089, 0.2742], ["O", 0.3683, 0.3762, 0.079], ["O", 0.9488, 0.8132, 0.6297], ["O", 0.7412, 0.9679, 0.2006], ["O", 0.7835, 0.067, 0.9789], ["O", 0.1957, 0.1604, 0.384], ["Zr", 0.8745, 0.9223, 0.0724], ["Zr", 0.0356, 0.1066, 0.295], ["O", 0.9629, 0.6827, 0.393], ["Ta", 0.9303, 0.3645, 0.0331], ["O", 0.0199, 0.0249, 0.1235], ["Zr", 0.8376, 0.1809, 0.5697], ["O", 0.488, 0.7234, 0.8353], ["O", 0.1841, 0.6146, 0.1504], ["Zr", 0.2097, 0.9918, 0.0085], ["Zr", 0.0692, 0.6614, 0.0152], ["O", 0.2887, 0.5803, 0.774], ["Zr", 0.6272, 0.9384, 0.6515], ["O", 0.4322, 0.9317, 0.6739], ["O", 0.0288, 0.172, 0.5773], ["O", 0.1115, 0.5982, 0.5685], ["O", 0.3716, 0.5239, 0.2917], ["O", 0.5945, 0.2108, 0.9737], ["O", 0.4635, 0.7688, 0.327], ["O", 0.48, 0.7439, 0.0886], ["O", 0.7287, 0.7491, 0.0814], ["O", 0.236, 0.7329, 0.3885], ["O", 0.9352, 0.8306, 0.9249], ["Zr", 0.1133, 0.5061, 0.752], ["Ta", 0.4832, 0.4103, 0.2101], ["O", 0.0599, 0.3189, 0.1536], ["O", 0.7379, 0.8647, 0.775], ["Zr", 0.6043, 0.6159, 0.4706], ["O", 0.0217, 0.2444, 0.9318], ["O", 0.908, 0.5425, 0.0677], ["O", 0.7113, 0.2762, 0.6912], ["O", 0.8198, 0.2739, 0.1367], ["O", 0.8759, 0.1781, 0.3631], ["O", 0.5783, 0.4891, 0.8367], ["O", 0.3786, 0.9957, 0.42], ["Zr", 0.9439, 0.5173, 0.4951], ["O", 0.5764, 0.7969, 0.5384], ["O", 0.1077, 0.9848, 0.8497], ["O", 0.2738, 0.9187, 0.1868], ["O", 0.9763, 0.7709, 0.1515], ["O", 0.2583, 0.1274, 0.6462], ["O", 0.2367, 0.141, 0.1399], ["O", 0.4016, 0.2522, 0.2968], ["O", 0.5067, 0.0262, 0.1896], ["O", 0.0313, 0.6586, 0.8217], ["Zr", 0.0768, 0.8009, 0.4938], ["Zr", 0.7662, 0.3407, 0.3195], ["O", 0.4062, 0.6205, 0.5382], ["O", 0.7181, 0.0469, 0.5354], ["O", 0.8755, 0.1223, 0.7562], ["Zr", 0.3155, 0.7363, 0.1954], ["O", 0.7691, 0.6251, 0.8333], ["Zr", 0.2602, 0.539, 0.4455], ["Zr", 0.8549, 0.6538, 0.2285], ["O", 0.0413, 0.9526, 0.3917], ["Ta", 0.7231, 0.1881, 0.8494], ["O", 0.7739, 0.603, 0.5637], ["O", 0.7044, 0.7151, 0.3234], ["O", 0.146, 0.3257, 0.712], ["O", 0.4224, 0.2944, 0.7676], ["Zr", 0.0712, 0.1471, 0.7771], ["O", 0.8144, 0.36, 0.5015], ["O", 0.9333, 0.467, 0.684], ["O", 0.6155, 0.4703, 0.345], ["Zr", 0.3935, 0.1123, 0.7788], ["O", 0.59, 0.0866, 0.7715]]}, "structure_after_r2scan": {"lattice_angstrom": [[10.796, 0.024, -0.06], [0.024, 10.662, 0.146], [-0.06, 0.146, 10.746]], "sites_fractional": [["Zr", 0.4339, 0.4662, 0.7046], ["O", 0.3217, 0.382, 0.5406], ["Zr", 0.6642, 0.133, 0.1261], ["Zr", 0.5989, 0.8285, 0.2076], ["O", 0.2471, 0.1708, 0.9058], ["Ta", 0.8814, 0.7544, 0.778], ["Zr", 0.3835, 0.823, 0.5069], ["Zr", 0.7376, 0.469, 0.7097], ["O", 0.8814, 0.4841, 0.3061], ["Ta", 0.1888, 0.2575, 0.5358], ["O", 0.1028, 0.4004, 0.4442], ["O", 0.7994, 0.3502, 0.896], ["Zr", 0.6046, 0.6342, 0.9571], ["O", 0.3618, 0.9607, 0.9057], ["O", 0.2218, 0.7822, 0.982], ["O", 0.5833, 0.4716, 0.5931], ["O", 0.6128, 0.2681, 0.239], ["Zr", 0.3232, 0.7943, 0.8067], ["O", 0.1043, 0.4675, 0.9532], ["O", 0.5785, 0.4999, 0.0919], ["Zr", 0.203, 0.3061, 0.033], ["O", 0.2313, 0.8145, 0.6253], ["Ta", 0.3575, 0.084, 0.2728], ["O", 0.3608, 0.3824, 0.082], ["O", 0.9481, 0.8099, 0.6255], ["O", 0.7436, 0.9642, 0.1968], ["O", 0.7863, 0.0714, 0.9795], ["O", 0.1951, 0.1653, 0.3833], ["Zr", 0.876, 0.9222, 0.0686], ["Zr", 0.0365, 0.1153, 0.2871], ["O", 0.9631, 0.6846, 0.3932], ["Ta", 0.9282, 0.3661, 0.0301], ["O", 0.0202, 0.0243, 0.1218], ["Zr", 0.8364, 0.1774, 0.5711], ["O", 0.4902, 0.731, 0.8382], ["O", 0.1796, 0.6125, 0.1614], ["Zr", 0.2094, 0.9908, 0.0113], ["Zr", 0.0691, 0.6616, 0.0188], ["O", 0.293, 0.5809, 0.7754], ["Zr", 0.6238, 0.9341, 0.6567], ["O", 0.4288, 0.9304, 0.6761], ["O", 0.0281, 0.175, 0.5804], ["O", 0.1143, 0.5963, 0.5673], ["O", 0.3765, 0.5282, 0.2899], ["O", 0.5947, 0.212, 0.9746], ["O", 0.4668, 0.7669, 0.3298], ["O", 0.4812, 0.738, 0.0905], ["O", 0.7281, 0.7471, 0.0805], ["O", 0.2362, 0.7342, 0.3876], ["O", 0.9345, 0.8207, 0.9292], ["Zr", 0.1166, 0.5103, 0.7517], ["Ta", 0.4824, 0.408, 0.2112], ["O", 0.0545, 0.309, 0.1551], ["O", 0.7457, 0.8669, 0.7769], ["Zr", 0.6, 0.617, 0.4644], ["O", 0.0215, 0.2501, 0.9296], ["O", 0.9085, 0.5432, 0.0674], ["O", 0.7089, 0.2758, 0.6887], ["O", 0.8162, 0.2786, 0.1362], ["O", 0.8763, 0.1773, 0.3628], ["O", 0.5779, 0.4949, 0.8279], ["O", 0.3769, 0.9947, 0.4227], ["Zr", 0.943, 0.5193, 0.4965], ["O", 0.573, 0.7922, 0.5457], ["O", 0.1027, 0.9851, 0.8559], ["O", 0.2823, 0.9176, 0.1875], ["O", 0.978, 0.771, 0.1537], ["O", 0.2547, 0.1273, 0.6505], ["O", 0.2338, 0.1394, 0.1424], ["O", 0.4032, 0.2499, 0.2916], ["O", 0.5097, 0.0278, 0.192], ["O", 0.0432, 0.6667, 0.8216], ["Zr", 0.0774, 0.8033, 0.4921], ["Zr", 0.7674, 0.3416, 0.3204], ["O", 0.4015, 0.616, 0.5368], ["O", 0.7137, 0.0453, 0.5409], ["O", 0.8756, 0.1257, 0.7582], ["Zr", 0.3178, 0.7304, 0.194], ["O", 0.7721, 0.6227, 0.8319], ["Zr", 0.2546, 0.5379, 0.4382], ["Zr", 0.8548, 0.6562, 0.2292], ["O", 0.0468, 0.9575, 0.3882], ["Ta", 0.7195, 0.1883, 0.8485], ["O", 0.7706, 0.602, 0.5577], ["O", 0.7057, 0.7171, 0.3234], ["O", 0.1465, 0.3308, 0.7099], ["O", 0.4241, 0.2936, 0.7644], ["Zr", 0.0712, 0.151, 0.7786], ["O", 0.8177, 0.3594, 0.5031], ["O", 0.9332, 0.4766, 0.6877], ["O", 0.616, 0.4716, 0.3399], ["Zr", 0.3931, 0.1113, 0.7799], ["O", 0.5886, 0.0823, 0.7752]]}, "run_times": ["r²SCAN and HSE06 on the channel's crystal in our DFT code (4 atoms): 11 s on 16 vCPUs (Intel Xeon).", "melt, quench and vibrations of the glass with PET-MAD, 6 runs (93 atoms): 1,764 to 1,951 s each on 4 vCPUs (AMD EPYC).", "r²SCAN relaxation of the glass in our DFT code, 6 runs (93 atoms): 109 to 373 s each on 16 vCPUs (AMD EPYC, Intel Xeon).", "levels of the glass in our DFT code, once with HSE06 and twice with dielectric-dependent PBE0, 6 runs (93 atoms): 173 to 375 s each on 16 vCPUs (AMD EPYC).", "melt and quench of the insulator on the channel with PET-MAD, 10 runs (270 atoms): 795 to 1,571 s each on 16 vCPUs (AMD EPYC, Intel Xeon).", "r²SCAN relaxation of the stack in our DFT code, 10 runs (360 atoms): 371 to 1,158 s each on 16 vCPUs (AMD EPYC, Intel Xeon)."]}